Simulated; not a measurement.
{"formula": "Li4SrP2", "space_group": "R-3m", "property": "self-trapping of a carrier as a small polaron", "of": {"carrier": "hole"}, "method": {"name": "r²SCAN supercell at one k-point, searched from several distortions in PBEsol, with the carrier's self-interaction avoided by taking its energy from an orbital of the distorted, neutral cell and its forces from a run with a twentieth of it", "program": "VASP 6.6.1, with our DFT code for the permittivities", "known_error": "In 34 cases in oxides and halides, of which only three were free holes, it agreed with measurement on whether a carrier traps itself."}, "notes": ["A starting distortion around a single atom was calculated for P, and for no other element.", "The remaining notes are on the crystal's structure and ground state.", "The gap in r²SCAN is typically 20 to 30% too narrow, by our tests."], "values": {"trapping_energy_eV": 0.0}, "structure": {"cell": {"a": 4.284, "c": 23.526}, "sites": [["Li", "6c", 0, 0, 0.1377], ["Li", "6c", 0, 0, 0.4298], ["Sr", "3a", 0, 0, 0], ["P", "6c", 0, 0, 0.2458]], "relaxed_in": "r²SCAN", "starting_structure": "a calculated one from the Materials Project"}, "ground_state": {"method": "r²SCAN", "program": "our DFT code", "energy_above_hull_meV_per_atom": 0, "magnetic_order": "none"}, "notes_on_the_results": {"notes": ["The supercell has 49 atoms, and its images lie 10.2 Å apart. In that cell, at one mean-value k-point, away from Γ, VASP relaxed one starting distortion with PBEsol, in which it never bound the hole, and then that one with r²SCAN. In r²SCAN, at that k-point, the undistorted cell's highest filled orbital is 83% on P and 14% on Li, counting only what lies within spheres about the atoms.", "No self-trapped hole was found. From the likeliest starting structure it spread too far to count as localised in both functionals, even when the forces that it exerts on the atoms were artificially increased. So the trapping energy is given as 0. A large polaron, wider than the cell, isn't ruled out."]}, "run_times": {"this_property": ["Our DFT code, r²SCAN single point (7 atoms, 81 k-points): 5 s on 4 vCPUs (AMD EPYC).", "Our DFT code, r²SCAN DFPT Γ-point phonons, permittivity and Born charges with their ground state (7 atoms, 196 k-points, further k-points of its own for the field's response): 18 s on 16 vCPUs (AMD EPYC).", "pydefect, finite-size charge corrections, 2 runs: 2 s each on 4 vCPUs (Intel Xeon)."]}}